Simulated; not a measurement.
{"material": "amorphous SiO₂/largely crystalline HfO₂ with an oxide layer of 50% Al and 50% Ta", "family": "dipole layers between amorphous silica and largely crystalline hafnia", "design": {"dopant": "Ta", "codopant": "Al", "share": 50}, "added_cations_1e14_per_cm2": {"Al": 3.63, "Ta": 3.63}, "method": "Learned potentials made this structure. NEP89 quenched the two films, and PET-MAD relaxed them, and then, with every mass set to 25 u, melted the middle of the stack at 5000 K, held it at 3200 K for 4.5 ps, cooled it to 1400 K in 9 ps and then to 100 K, and relaxed it. r²SCAN at 500 eV (PAW, Γ point, dipole correction) then relaxed it for up to 12 steps, towards 0.12 eV/Å. Atoms tagged 0 stayed where the potentials put them, and those tagged 2 moved as one body. The undoped stacks' and crystalline oxides' values were calculated beforehand in the DFT code, with the same PAW files. A threshold shift is the vacuum step of a blank, which is the same stack with a layer of HfO₂, less this stack's.", "check_against_measurements": "This method missed its check: for six elements, differences between mean shifts were 0.32 V off, where 0.25 was allowed and predicting no change gives 0.44. That supports a large change's direction, and not its size. The other quantities are unchecked. Measured with Al alone, in other stacks: +40 mV for each 10¹⁴/cm² (Suarez-Segovia et al., IEEE Electron Device Letters), and +0.12 V for 0.56 nm of its oxide (Zheng et al., IEEE Transactions on Electron Devices, 2022).", "limits": "There is no silicon channel, gate metal or fixed charge, and the layer was put at the interface by hand. The potentials have no explicit long-range electrostatics. PET-MAD's energies favour large dipoles more than r²SCAN's do, so it probably exaggerates differences between layers. The slab's free faces can set its gap. The melt's height is fixed by an assumed volume for each oxide, which the added thickness mostly repeats.", "note": "This is one small glass. Its step scatters from glass to glass by 0.6 to 1.2 V, depending on the layer, so only the mean of many is a prediction. A state's shares are as the DFT code divides it among the atoms, and another division would give other shares.", "zero_of_the_shifts": "The blank only adds HfO₂ to HfO₂, which should shift nothing, yet its vacuum step lies 0.26 ± 0.05 V from that of the stack with no layer, for an unknown cause. So the zero of these shifts is unsure by about that much, and those from the blank were mostly more negative than the measured ones.", "threshold_shift_of_all_cells_V": {"mean": 0.101, "standard_error": 0.066, "cells": 125, "mean_from_the_stack_with_no_layer": 0.368}, "r2SCAN": {"vacuum_step_hafnia_less_silica_eV": -1.762, "slab_gap_eV": 4.237, "highest_filled_state_shares": {"O": 0.95, "Si": 0.02, "Hf": 0.01, "Ta": 0.01, "Al": 0.01}, "lowest_empty_state_shares": {"O": 0.4, "Si": 0.0, "Hf": 0.58, "Ta": 0.02, "Al": 0.0}, "threshold_shift_V": 0.397, "largest_force_left_eV_per_angstrom": 0.096, "dopants": {"Al": {"effective_coordination_number": 4.08, "oxygen_bond_angstrom": 1.804, "share_of_its_oxygens_on_Si": 0.38, "share_of_its_oxygens_on_Hf": 0.31}, "Ta": {"effective_coordination_number": 4.73, "oxygen_bond_angstrom": 1.912, "share_of_its_oxygens_on_Si": 0.33, "share_of_its_oxygens_on_Hf": 0.39}}, "Si_O_Si_bridges": 41, "oxygens_on_one_Si": 14, "O_O_bonds": 0}, "structure_from_the_learned_potentials": {"cell_angstrom": [10.5, 10.5, 29.0], "elements": "O O O O O Si Si O Si Si Si Si O O O O O O Si O O O Si O Si Si O Si Si O O O O O O Si O O O O Si O O O O Si Si Si O O O Si Si Si O O O O O O O Si O O O Si O O Si Si O O Hf O O O Hf Hf O O O O Hf O O Hf O O Hf O Hf O O O Hf O O O O O Hf Hf O O O O O O O Hf O O O O O O O Hf Hf Hf Hf O O O O O Hf O O Hf Hf O O Hf Hf O O Hf Hf O Hf Hf O O Ta O O Ta Ta O O O O Al Al Al O O O O Al O O O O Ta O O", "tags": "000111011101001011000011101100111010001100010100101011000010011110001111122112112121112111222211122221122222211211121122211122222212112112111221111111111111111111111111", "positions_angstrom": [[0.65, 7.372, 8.626], [7.923, 1.244, 8.855], [8.606, 9.774, 5.842], [3.927, 2.376, 12.977], [3.261, 9.65, 10.184], [8.101, 6.585, 9.919], [7.054, 9.508, 6.284], [7.009, 6.418, 11.068], [8.127, 2.8, 9.192], [5.651, 7.138, 11.56], [3.577, 5.791, 7.217], [4.736, 9.923, 10.795], [9.646, 9.429, 8.149], [1.666, 3.479, 5.29], [8.951, 7.935, 10.118], [0.365, 2.667, 7.388], [0.221, 4.218, 12.053], [1.875, 6.166, 11.085], [6.63, 6.561, 7.02], [2.725, 1.775, 6.911], [2.504, 6.864, 6.617], [7.392, 6.573, 8.464], [5.163, 1.252, 13.117], [4.56, 0.006, 12.284], [6.749, 3.36, 11.755], [6.426, 0.661, 8.592], [5.524, 0.51, 9.899], [9.385, 4.129, 11.174], [10.016, 9.482, 6.581], [9.395, 3.806, 5.517], [9.447, 2.881, 10.137], [9.158, 5.386, 10.183], [5.762, 7.266, 13.162], [0.58, 0.2, 6.398], [6.456, 1.885, 12.358], [1.262, 1.297, 7.401], [8.175, 3.65, 7.83], [7.003, 2.709, 5.591], [6.861, 3.312, 10.119], [4.413, 6.389, 10.808], [0.353, 3.848, 6.241], [1.536, 0.612, 8.83], [5.041, 6.431, 7.308], [5.488, 0.781, 14.585], [3.737, 4.37, 6.471], [4.516, 5.83, 16.643], [5.783, 1.675, 5.9], [3.136, 2.977, 5.906], [8.179, 3.931, 12.247], [4.432, 2.27, 5.173], [1.795, 0.918, 11.474], [7.929, 3.869, 6.243], [3.14, 5.539, 10.271], [1.815, 10.381, 10.225], [6.676, 9.743, 7.857], [6.801, 7.912, 6.115], [5.627, 1.62, 7.534], [6.175, 0.134, 5.458], [2.883, 2.363, 16.36], [0.434, 5.36, 6.858], [0.163, 8.031, 6.165], [10.232, 8.508, 9.347], [0.632, 9.303, 10.421], [5.544, 4.287, 12.319], [5.63, 8.604, 10.865], [0.928, 6.899, 7.071], [2.892, 5.455, 8.648], [7.207, 5.324, 6.133], [9.597, 10.302, 14.956], [3.956, 3.919, 12.373], [3.379, 4.004, 10.841], [3.203, 5.17, 16.029], [10.243, 2.969, 18.273], [1.491, 0.227, 21.814], [10.236, 8.332, 23.824], [7.101, 3.788, 19.514], [6.667, 8.192, 17.713], [3.239, 1.644, 22.298], [2.533, 0.144, 14.582], [10.261, 1.461, 20.187], [6.74, 0.274, 23.769], [10.315, 4.233, 19.853], [10.237, 6.892, 22.301], [7.519, 6.42, 17.798], [1.596, 2.843, 14.08], [8.472, 5.426, 19.52], [4.987, 8.007, 22.011], [6.66, 6.3, 20.193], [1.534, 0.088, 19.75], [10.38, 9.455, 19.791], [4.988, 9.48, 23.399], [8.499, 5.478, 21.815], [3.238, 0.274, 23.771], [8.485, 8.004, 22.013], [3.13, 2.63, 18.413], [1.754, 9.255, 17.987], [6.792, 0.944, 20.06], [6.734, 8.333, 23.827], [4.988, 2.758, 22.007], [6.739, 5.523, 23.77], [4.988, 4.23, 23.398], [1.614, 5.295, 19.69], [0.123, 2.981, 16.288], [10.241, 5.523, 23.774], [3.238, 5.525, 23.772], [3.239, 8.334, 23.825], [8.499, 0.227, 21.815], [1.49, 5.477, 21.815], [10.24, 0.272, 23.772], [3.337, 8.016, 18.782], [8.997, 4.534, 17.68], [8.488, 2.755, 22.012], [3.242, 4.073, 19.93], [1.318, 1.478, 18.232], [10.202, 7.308, 16.482], [1.487, 8.005, 22.014], [0.196, 10.351, 16.171], [0.007, 8.014, 18.217], [3.236, 6.894, 22.3], [6.736, 6.894, 22.301], [1.488, 9.48, 23.4], [4.457, 7.402, 17.171], [3.141, 1.483, 20.21], [5.103, 2.488, 18.866], [4.993, 0.231, 21.814], [10.24, 3.083, 23.822], [8.488, 9.478, 23.4], [6.736, 3.084, 23.824], [1.491, 2.755, 22.011], [1.49, 4.229, 23.4], [8.705, 0.165, 19.697], [3.24, 3.083, 23.824], [1.684, 6.812, 18.376], [5.279, 4.707, 19.885], [6.737, 1.645, 22.299], [10.028, 6.777, 19.86], [6.32, 0.653, 17.282], [8.492, 4.229, 23.399], [4.842, 0.274, 19.623], [8.306, 9.095, 18.388], [2.101, 0.38, 16.569], [10.24, 1.642, 22.298], [4.989, 5.48, 21.813], [1.635, 4.073, 17.954], [1.224, 5.599, 12.827], [0.166, 7.039, 13.239], [8.183, 6.256, 14.989], [1.618, 1.167, 13.35], [6.846, 2.355, 17.973], [5.866, 5.88, 15.717], [3.663, 0.459, 17.932], [3.192, 9.455, 20.171], [3.349, 6.628, 20.206], [7.709, 5.192, 16.457], [6.662, 0.056, 15.605], [6.609, 7.143, 14.665], [8.262, 0.601, 15.313], [10.408, 0.574, 13.692], [6.919, 3.528, 16.577], [3.068, 4.969, 13.223], [9.735, 7.214, 14.799], [5.377, 8.906, 19.045], [6.568, 8.696, 15.729], [0.81, 5.221, 14.744], [9.188, 8.836, 14.484], [1.661, 3.892, 15.775], [4.855, 5.026, 18.009], [8.639, 1.662, 18.242]]}, "structure_after_r2SCAN": {"cell_angstrom": [10.5, 10.5, 29.0], "elements": "O O O O O Si Si O Si Si Si Si O O O O O O Si O O O Si O Si Si O Si Si O O O O O O Si O O O O Si O O O O Si Si Si O O O Si Si Si O O O O O O O Si O O O Si O O Si Si O O Hf O O O Hf Hf O O O O Hf O O Hf O O Hf O Hf O O O Hf O O O O O Hf Hf O O O O O O O Hf O O O O O O O Hf Hf Hf Hf O O O O O Hf O O Hf Hf O O Hf Hf O O Hf Hf O Hf Hf O O Ta O O Ta Ta O O O O Al Al Al O O O O Al O O O O Ta O O", "tags": "000111011101001011000011101100111010001100010100101011000010011110001111122112112121112111222211122221122222211211121122211122222212112112111221111111111111111111111111", "positions_angstrom": [[0.65, 7.372, 8.626], [7.923, 1.244, 8.855], [8.606, 9.774, 5.842], [3.838, 2.397, 12.944], [3.252, 9.635, 10.148], [8.074, 6.602, 9.925], [7.054, 9.508, 6.284], [6.97, 6.438, 11.065], [8.108, 2.803, 9.193], [5.604, 7.16, 11.524], [3.577, 5.791, 7.217], [4.718, 9.934, 10.767], [9.646, 9.429, 8.149], [1.666, 3.479, 5.29], [8.939, 7.941, 10.122], [0.365, 2.667, 7.388], [0.172, 4.26, 12.061], [1.826, 6.193, 11.052], [6.63, 6.561, 7.02], [2.725, 1.775, 6.911], [2.504, 6.864, 6.617], [7.392, 6.573, 8.464], [5.057, 1.27, 13.097], [4.505, 0.014, 12.25], [6.691, 3.355, 11.755], [6.426, 0.661, 8.592], [5.512, 0.528, 9.891], [9.336, 4.144, 11.183], [10.016, 9.482, 6.581], [9.395, 3.806, 5.517], [9.419, 2.896, 10.15], [9.118, 5.399, 10.198], [5.656, 7.292, 13.125], [0.58, 0.2, 6.398], [6.381, 1.895, 12.383], [1.262, 1.297, 7.401], [8.175, 3.65, 7.83], [7.003, 2.709, 5.591], [6.829, 3.295, 10.118], [4.37, 6.415, 10.779], [0.353, 3.848, 6.241], [1.536, 0.612, 8.83], [5.041, 6.431, 7.308], [5.3, 0.8, 14.583], [3.737, 4.37, 6.471], [4.382, 5.835, 16.589], [5.783, 1.675, 5.9], [3.136, 2.977, 5.906], [8.124, 3.925, 12.247], [4.432, 2.27, 5.173], [1.776, 0.913, 11.439], [7.929, 3.869, 6.243], [3.098, 5.557, 10.261], [1.81, 10.364, 10.207], [6.676, 9.743, 7.857], [6.801, 7.912, 6.115], [5.627, 1.62, 7.534], [6.175, 0.134, 5.458], [2.706, 2.323, 16.309], [0.434, 5.36, 6.858], [0.163, 8.031, 6.165], [10.224, 8.501, 9.345], [0.631, 9.289, 10.417], [5.485, 4.298, 12.295], [5.62, 8.623, 10.829], [0.928, 6.899, 7.071], [2.892, 5.455, 8.648], [7.207, 5.324, 6.133], [9.414, 10.365, 14.84], [3.894, 3.941, 12.358], [3.32, 4.024, 10.828], [3.111, 5.102, 15.979], [10.069, 2.963, 18.185], [1.306, 0.192, 21.751], [10.05, 8.297, 23.761], [6.92, 3.768, 19.464], [6.496, 8.191, 17.657], [3.053, 1.608, 22.235], [2.342, 0.128, 14.516], [10.08, 1.432, 20.13], [6.554, 0.238, 23.706], [10.142, 4.204, 19.787], [10.051, 6.857, 22.238], [7.386, 6.438, 17.758], [1.5, 2.859, 14.018], [8.285, 5.407, 19.472], [4.802, 7.971, 21.948], [6.48, 6.279, 20.139], [1.35, 0.071, 19.684], [10.192, 9.445, 19.722], [4.802, 9.445, 23.336], [8.313, 5.443, 21.752], [3.052, 0.239, 23.708], [8.299, 7.969, 21.95], [2.95, 2.606, 18.351], [1.552, 9.244, 17.905], [6.607, 0.94, 20.003], [6.548, 8.297, 23.764], [4.802, 2.723, 21.944], [6.554, 5.488, 23.707], [4.803, 4.194, 23.335], [1.425, 5.268, 19.626], [-0.04, 2.99, 16.202], [10.055, 5.488, 23.711], [3.053, 5.49, 23.709], [3.053, 8.299, 23.762], [8.314, 0.191, 21.752], [1.305, 5.442, 21.752], [10.055, 0.237, 23.709], [3.141, 7.996, 18.714], [8.818, 4.524, 17.619], [8.303, 2.72, 21.949], [3.058, 4.05, 19.863], [1.127, 1.464, 18.165], [10.043, 7.389, 16.395], [1.302, 7.97, 21.951], [0.001, 10.405, 16.067], [-0.196, 8.014, 18.167], [3.051, 6.859, 22.237], [6.55, 6.858, 22.238], [1.303, 9.444, 23.337], [4.244, 7.407, 17.08], [2.959, 1.458, 20.143], [4.919, 2.487, 18.776], [4.807, 0.196, 21.751], [10.054, 3.047, 23.759], [8.303, 9.443, 23.337], [6.551, 3.049, 23.76], [1.305, 2.72, 21.947], [1.305, 4.193, 23.336], [8.517, 0.166, 19.637], [3.055, 3.048, 23.761], [1.47, 6.809, 18.345], [5.083, 4.687, 19.835], [6.552, 1.61, 22.236], [9.828, 6.754, 19.817], [6.164, 0.651, 17.247], [8.306, 4.194, 23.336], [4.664, 0.249, 19.546], [8.122, 9.097, 18.329], [1.908, 0.356, 16.5], [10.054, 1.607, 22.235], [4.804, 5.444, 21.75], [1.468, 4.072, 17.884], [1.171, 5.661, 12.801], [0.1, 7.092, 13.226], [8.055, 6.294, 14.938], [1.474, 1.179, 13.287], [6.678, 2.381, 17.908], [5.751, 5.922, 15.687], [3.471, 0.431, 17.877], [3.003, 9.424, 20.1], [3.185, 6.594, 20.128], [7.554, 5.216, 16.402], [6.5, 0.079, 15.569], [6.49, 7.178, 14.621], [8.073, 0.655, 15.203], [10.234, 0.64, 13.587], [6.754, 3.545, 16.504], [3.012, 4.998, 13.204], [9.582, 7.294, 14.717], [5.191, 8.885, 18.978], [6.424, 8.72, 15.69], [0.743, 5.247, 14.703], [9.012, 8.895, 14.356], [1.523, 3.877, 15.711], [4.746, 5.065, 17.964], [8.466, 1.663, 18.183]]}, "run_times": ["melt and quench of 2 cells with the learned potential PET-MAD, 64 runs (168 atoms): 2,241 to 5,120 s each on 4 vCPUs (AMD EPYC, Intel Xeon).", "r²SCAN relaxation, 128 runs (168 atoms): 85 to 1,260 s each on 16 vCPUs (AMD EPYC, Intel Xeon).", "HSE06 single point, 3 runs (168 atoms): 426 to 1,190 s each on 16 vCPUs (AMD EPYC, Intel Xeon)."]}